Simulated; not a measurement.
{"material": "amorphous SiO₂/largely crystalline HfO₂ with an oxide layer of Yb", "family": "dipole layers between amorphous silica and largely crystalline hafnia", "design": {"dopant": "Yb", "codopant": null, "share": 50}, "added_cations_1e14_per_cm2": {"Yb": 7.26}, "method": "Learned potentials made this structure. NEP89 quenched the two films, and PET-MAD relaxed them, and then, with every mass set to 25 u, melted the middle of the stack at 5000 K, held it at 3200 K for 4.5 ps, cooled it to 1400 K in 9 ps and then to 100 K, and relaxed it. r²SCAN in VASP at 420 eV (PAW, Γ point, dipole correction) then relaxed it for up to 12 steps, towards 0.12 eV/Å. Atoms tagged 0 stayed where the potentials put them, and those tagged 2 moved as one body. A threshold shift is the vacuum step of a blank, which is the same stack with a layer of HfO₂, less this stack's. The learned potential is poor for open 4f shells, so it melted Lu in place of Yb, and only the DFT relaxation tells the two apart. There Yb is trivalent, with its 4f electrons held in the core, so their levels are left out of the gap. Our DFT code has no PAW file of Eu, Gd or Yb with 4f in the core, so VASP calculated these cells. The undoped ones are our DFT code's.", "check_against_measurements": "This method missed its check: for six elements, differences between mean shifts were 0.32 V off, where 0.25 was allowed and predicting no change gives 0.44. That supports a large change's direction, and not its size. The other quantities are unchecked. No measured shift was compared for Yb.", "limits": "There is no silicon channel, gate metal or fixed charge, and the layer was put at the interface by hand. The potentials have no explicit long-range electrostatics. PET-MAD's energies favour large dipoles more than r²SCAN's do, so it probably exaggerates differences between layers. The slab's free faces can set its gap. The melt's height is fixed by an assumed volume for each oxide, which the added thickness mostly repeats.", "note": "This is one small glass. Its step scatters from glass to glass by 0.6 to 1.2 V, depending on the layer, so only the mean of many is a prediction. A state's shares are of its weight inside VASP's PAW spheres, and another division would give other shares.", "zero_of_the_shifts": "The blank only adds HfO₂ to HfO₂, which should shift nothing, yet its vacuum step lies 0.26 ± 0.05 V from that of the stack with no layer, for an unknown cause. So the zero of these shifts is unsure by about that much, and those from the blank were mostly more negative than the measured ones.", "threshold_shift_of_all_cells_V": {"mean": -0.272, "standard_error": 0.088, "cells": 127, "mean_from_the_stack_with_no_layer": -0.004}, "r2SCAN": {"vacuum_step_hafnia_less_silica_eV": -1.849, "slab_gap_eV": 4.138, "highest_filled_state_shares": {"O": 0.84, "Si": 0.0, "Hf": 0.01, "Yb": 0.14}, "lowest_empty_state_shares": {"O": 0.14, "Si": 0.0, "Hf": 0.85, "Yb": 0.0}, "threshold_shift_V": 0.678, "largest_force_left_eV_per_angstrom": 0.685, "dopants": {"Yb": {"effective_coordination_number": 5.37, "oxygen_bond_angstrom": 2.187, "share_of_its_oxygens_on_Si": 0.37, "share_of_its_oxygens_on_Hf": 0.67}}, "Si_O_Si_bridges": 40, "oxygens_on_one_Si": 16, "O_O_bonds": 0}, "structure_from_the_learned_potentials": {"cell_angstrom": [10.5, 10.5, 29.0], "elements": "O O O O O Si Si O O O O O O O Si O O Si O O O Si Si Si Si O O Si O O O Si O Si O O O O O O O Si O O O Si O Si O O Si Si O O Si O Si O O Si Si O O O Si O Si O O Si O Si Hf Hf Hf Hf Hf O O O O Hf O O Hf O Hf Hf Hf O O O O Hf O Hf O O O O O O O O O O O O O O O Hf Hf O Hf O Hf O O O Hf O Hf O O O O Hf O Hf O Hf Hf Hf O O O O O O O O O Hf Yb O Yb O O O O O Yb O Yb O O Yb Yb O O Yb Yb O", "tags": "11101111001111100001111010001011000001101101100001000001001011000110000121212121212221212211122211122221221121121221221211112211111121221221221111111111111111111111", "positions_angstrom": [[7.562, 2.982, 16.076], [2.178, 7.765, 10.658], [2.407, 4.554, 9.955], [6.349, 4.383, 5.774], [6.871, 8.949, 9.298], [4.62, 6.191, 13.029], [1.708, 7.061, 12.089], [6.429, 6.403, 9.261], [3.03, 7.819, 6.127], [0.044, 4.913, 8.505], [10.489, 0.225, 10.051], [8.013, 2.758, 12.338], [1.29, 0.648, 12.539], [7.716, 4.935, 11.049], [1.282, 0.679, 10.906], [4.617, 9.996, 6.295], [5.6, 1.878, 5.781], [1.66, 4.864, 8.561], [2.139, 3.711, 7.529], [3.214, 7.038, 15.871], [8.536, 8.58, 14.154], [10.343, 5.299, 16.265], [2.457, 8.892, 9.491], [7.954, 4.515, 6.039], [6.746, 6.175, 10.826], [3.749, 8.804, 8.476], [10.024, 2.492, 7.46], [2.183, 3.877, 5.908], [6.488, 2.792, 10.081], [4.959, 3.397, 7.854], [1.46, 2.227, 10.472], [7.829, 3.316, 10.868], [3.728, 3.622, 5.478], [8.817, 10.15, 6.175], [9.662, 0.844, 5.443], [1.021, 2.878, 5.313], [1.15, 9.013, 8.474], [7.547, 7.462, 11.446], [9.324, 8.562, 9.932], [2.187, 6.271, 7.966], [0.409, 6.114, 12.016], [2.793, 3.102, 10.564], [5.723, 0.973, 8.254], [7.523, 10.069, 11.554], [2.533, 10.276, 10.346], [6.803, 7.678, 8.326], [1.872, 5.429, 5.5], [10.202, 9.527, 8.957], [5.679, 7.827, 7.157], [3.232, 3.256, 12.102], [5.149, 3.364, 6.226], [10.038, 2.383, 5.833], [9.385, 9.998, 7.676], [8.171, 4.303, 7.654], [5.798, 0.552, 6.671], [3.98, 2.265, 9.87], [9.48, 3.697, 8.402], [8.848, 3.365, 5.293], [8.37, 0.63, 14.252], [4.233, 8.568, 6.962], [7.857, 8.86, 10.602], [9.073, 3.1, 9.836], [7.244, 10.468, 6.292], [8.555, 5.945, 5.522], [9.135, 7.288, 6.242], [4.895, 4.86, 13.949], [5.347, 2.35, 9.03], [8.223, 7.359, 7.6], [0.26, 7.228, 6.419], [1.817, 6.752, 6.455], [8.934, 8.699, 5.44], [9.016, 9.864, 15.054], [1.008, 1.355, 23.271], [5.08, 4.979, 19.561], [3.602, 3.106, 22.186], [5.019, 8.348, 19.621], [8.851, 6.605, 22.163], [1.253, 3.296, 19.625], [2.486, 4.854, 21.891], [1.404, 1.389, 17.92], [7.731, 4.856, 21.878], [4.353, 3.014, 13.614], [4.973, 3.11, 23.66], [7.415, 10.1, 23.696], [6.267, 1.354, 23.282], [5.268, 7.449, 13.823], [3.603, 6.607, 22.183], [5.114, 1.218, 19.56], [8.849, 10.105, 22.162], [2.16, 3.103, 23.707], [4.096, 1.319, 17.82], [6.837, 4.552, 18.677], [0.17, 2.324, 14.885], [6.268, 4.855, 23.28], [10.217, 3.105, 23.638], [1.012, 4.853, 23.273], [0.132, 9.993, 15.168], [1.277, 8.402, 17.742], [5.645, 9.555, 15.404], [5.012, 1.362, 21.701], [5.013, 8.356, 21.699], [7.416, 6.606, 23.694], [2.158, 6.606, 23.7], [3.795, 6.624, 20.017], [7.732, 8.355, 21.875], [10.26, 1.359, 21.681], [1.075, 10.067, 19.746], [4.218, 3.068, 19.948], [10.26, 8.359, 21.683], [5.458, 1.375, 13.858], [4.154, 8.38, 17.832], [6.269, 8.353, 23.278], [8.021, 3.075, 17.911], [7.416, 3.106, 23.696], [1.012, 8.356, 23.271], [3.835, 10.122, 20.025], [3.601, 10.108, 22.183], [4.972, 10.108, 23.655], [3.907, 4.872, 17.987], [2.157, 10.106, 23.704], [8.039, 10.301, 18.348], [6.305, 6.812, 19.612], [5.111, 7.714, 15.833], [6.294, 9.846, 19.282], [10.218, 6.606, 23.637], [4.972, 6.607, 23.659], [1.067, 6.526, 19.512], [0.022, 8.329, 19.495], [8.254, 9.889, 16.463], [7.785, 6.51, 18.311], [6.794, 1.653, 18.603], [10.454, 4.851, 19.621], [8.849, 3.106, 22.163], [0.138, 1.423, 19.526], [2.484, 1.358, 21.888], [10.26, 4.854, 21.685], [3.128, 2.286, 14.987], [2.487, 8.359, 21.89], [5.01, 4.86, 21.7], [9.126, 10.213, 20.044], [10.216, 10.111, 23.637], [7.731, 1.355, 21.885], [9.061, 6.414, 20.054], [1.404, 0.996, 14.49], [2.575, 3.136, 17.94], [0.042, 6.851, 15.796], [6.745, 10.08, 13.452], [6.63, 6.89, 16.765], [9.147, 3.2, 19.939], [1.162, 8.024, 13.347], [2.705, 10.218, 15.725], [8.83, 8.284, 18.361], [8.72, 2.795, 14.32], [9.284, 5.061, 17.632], [2.613, 6.602, 17.945], [9.285, 1.424, 18.03], [9.594, 4.821, 14.899], [2.5, 10.12, 18.138], [9.75, 6.793, 13.643], [1.192, 4.775, 17.073], [5.357, 5.961, 11.604], [4.55, 0.753, 15.783], [1.575, 8.316, 15.438], [3.052, 6.361, 12.702]]}, "structure_after_r2SCAN": {"cell_angstrom": [10.5, 10.5, 29.0], "elements": "O O O O O Si Si O O O O O O O Si O O Si O O O Si Si Si Si O O Si O O O Si O Si O O O O O O O Si O O O Si O Si O O Si Si O O Si O Si O O Si Si O O O Si O Si O O Si O Si Hf Hf Hf Hf Hf O O O O Hf O O Hf O Hf Hf Hf O O O O Hf O Hf O O O O O O O O O O O O O O O Hf Hf O Hf O Hf O O O Hf O Hf O O O O Hf O Hf O Hf Hf Hf O O O O O O O O O Hf Yb O Yb O O O O O Yb O Yb O O Yb Yb O O Yb Yb O", "tags": "11101111001111100001111010001011000001101101100001000001001011000110000121212121212221212211122211122221221121121221221211112211111121221221221111111111111111111111", "positions_angstrom": [[7.836, 3.233, 15.732], [2.296, 7.699, 10.519], [2.412, 4.56, 9.945], [6.349, 4.383, 5.774], [6.842, 8.906, 9.341], [4.628, 6.407, 12.884], [1.735, 7.073, 11.91], [6.562, 6.349, 9.248], [3.03, 7.819, 6.127], [0.044, 4.913, 8.505], [10.476, 0.181, 10.108], [7.928, 2.464, 12.212], [1.307, 0.777, 12.586], [7.66, 4.844, 11.233], [1.272, 0.682, 10.946], [4.617, 9.996, 6.295], [5.6, 1.878, 5.781], [1.66, 4.864, 8.561], [2.139, 3.711, 7.529], [3.51, 7.338, 15.522], [8.772, 8.868, 13.852], [10.595, 5.58, 15.855], [2.466, 8.913, 9.462], [7.954, 4.515, 6.039], [6.798, 6.146, 10.825], [3.749, 8.804, 8.476], [10.024, 2.492, 7.46], [2.183, 3.877, 5.908], [6.459, 2.803, 10.028], [4.959, 3.397, 7.854], [1.44, 2.213, 10.432], [7.784, 3.257, 10.825], [3.728, 3.622, 5.478], [8.817, 10.15, 6.175], [9.662, 0.844, 5.443], [1.021, 2.878, 5.313], [1.15, 9.013, 8.474], [7.673, 7.406, 11.449], [9.354, 8.492, 9.879], [2.187, 6.271, 7.966], [0.432, 6.151, 11.797], [2.757, 3.111, 10.566], [5.723, 0.973, 8.254], [7.689, 10.125, 11.379], [2.512, 10.252, 10.403], [6.803, 7.678, 8.326], [1.872, 5.429, 5.5], [10.202, 9.527, 8.957], [5.679, 7.827, 7.157], [3.122, 3.336, 12.117], [5.149, 3.364, 6.226], [10.038, 2.383, 5.833], [9.385, 9.998, 7.676], [8.171, 4.303, 7.654], [5.798, 0.552, 6.671], [3.966, 2.271, 9.908], [9.48, 3.697, 8.402], [8.848, 3.365, 5.293], [8.839, 0.955, 14.07], [4.233, 8.568, 6.962], [7.915, 8.813, 10.573], [9.065, 3.123, 9.847], [7.244, 10.468, 6.292], [8.555, 5.945, 5.522], [9.135, 7.288, 6.242], [4.981, 5.187, 13.92], [5.301, 2.34, 9.017], [8.223, 7.359, 7.6], [0.26, 7.228, 6.419], [1.817, 6.752, 6.455], [8.934, 8.699, 5.44], [9.192, 10.062, 14.838], [1.39, 1.561, 22.827], [5.402, 5.158, 19.12], [3.984, 3.312, 21.742], [5.378, 8.569, 19.202], [9.232, 6.811, 21.719], [1.524, 3.509, 18.985], [2.868, 5.06, 21.446], [1.667, 1.509, 17.39], [8.113, 5.062, 21.434], [4.241, 3.428, 13.629], [5.355, 3.316, 23.216], [7.797, 10.306, 23.252], [6.649, 1.56, 22.838], [5.29, 7.73, 13.47], [3.985, 6.813, 21.739], [5.428, 1.442, 19.166], [9.23, 10.311, 21.718], [2.541, 3.309, 23.263], [4.373, 1.516, 17.478], [7.161, 4.794, 18.228], [0.397, 2.662, 14.926], [6.65, 5.061, 22.836], [10.599, 3.311, 23.194], [1.394, 5.059, 22.829], [0.303, 10.149, 15.157], [1.63, 8.566, 17.375], [5.9, 9.933, 14.785], [5.394, 1.568, 21.257], [5.395, 8.562, 21.255], [7.798, 6.812, 23.25], [2.54, 6.812, 23.256], [4.158, 6.839, 19.556], [8.114, 8.561, 21.431], [10.642, 1.565, 21.237], [1.401, 10.281, 19.325], [4.655, 3.291, 19.623], [10.642, 8.565, 21.239], [5.488, 1.957, 13.704], [4.552, 8.709, 17.394], [6.651, 8.559, 22.834], [8.331, 3.295, 17.556], [7.798, 3.312, 23.252], [1.393, 8.562, 22.826], [4.164, 10.318, 19.618], [3.983, 10.314, 21.738], [5.354, 10.314, 23.21], [4.161, 4.978, 17.599], [2.539, 10.312, 23.26], [8.323, 10.538, 18.016], [6.646, 7.047, 19.131], [5.403, 8.114, 15.406], [6.629, 10.095, 18.994], [10.6, 6.812, 23.193], [5.354, 6.813, 23.215], [1.402, 6.701, 19.094], [0.357, 8.53, 19.061], [8.242, 10.118, 16.139], [8.094, 6.759, 17.835], [7.103, 1.884, 18.226], [10.768, 5.065, 19.208], [9.231, 3.312, 21.719], [0.473, 1.632, 19.05], [2.866, 1.564, 21.444], [10.642, 5.06, 21.241], [3.181, 2.617, 15.09], [2.869, 8.565, 21.446], [5.392, 5.066, 21.256], [9.493, 10.403, 19.639], [10.598, 10.317, 23.192], [8.113, 1.561, 21.441], [9.391, 6.64, 19.604], [1.479, 1.197, 14.524], [2.738, 3.332, 17.145], [0.138, 7.158, 15.477], [7.075, 11.002, 13.073], [6.927, 7.227, 16.318], [9.473, 3.408, 19.533], [1.194, 8.157, 13.036], [2.956, 10.391, 15.357], [9.16, 8.522, 17.935], [9.027, 3.11, 14.055], [9.613, 5.254, 17.235], [2.979, 6.795, 17.549], [9.574, 1.621, 17.631], [9.804, 5.102, 14.511], [2.832, 10.297, 17.761], [9.746, 7.035, 13.318], [1.534, 5.125, 16.508], [5.334, 6.031, 11.476], [4.777, 0.977, 15.485], [1.788, 8.486, 15.062], [3.033, 6.383, 12.633]]}, "run_times": ["melt and quench of 2 cells with the learned potential PET-MAD, 64 runs (164 atoms): 2,050 to 5,884 s each on 4 vCPUs (AMD EPYC, Intel Xeon).", "r²SCAN relaxation in VASP, 128 runs (164 atoms): 921 to 14,231 s each on 16 vCPUs (AMD EPYC, Intel Xeon).", "HSE06 single point in VASP, 4 runs (164 atoms): 1,206 to 1,840 s each on 16 vCPUs (AMD EPYC)."]}